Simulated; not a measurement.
{"formula": "Ba2V3O8(OH)", "space_group": "P2_1/m", "property": "phonon spectrum", "method": {"name": "harmonic phonons by finite displacements in r²SCAN+U", "program": "Our DFT code for the forces and phonopy 4.13 for the interpolation, with our own scripts for the force constants and sums", "known_error": "In our tests of r²SCAN, 11 of 136 crystals with a measured structure had an imaginary mode, and in 7 crystals whose lowest mode was at 20i to 73i cm⁻¹, VASP's lay within 9 cm⁻¹ of it."}, "notes": ["The LO–TO splitting is from Born charges and ε∞ found by perturbation theory in our DFT code with PBEsol+U, on the crystal as relaxed in PBEsol+U, with a U of 2.4 eV on V, so the longitudinal modes and the highest frequency are less sure than the rest.", "The optical frequencies at Γ are without the shift of the longitudinal modes.", "The zone's boundary is listed only where a wave doubles the cell.", "A negative frequency is an imaginary one.", "Wavevectors q are in the reciprocal axes of the conventional cell.", "The remaining notes are on the crystal's structure and ground state.", "In our tests on oxides, the gap in r²SCAN with a U missed measured ones by 0.5 eV on average, and was about as often too wide as too narrow.", "r²SCAN+U can choose the wrong magnetic order, or give one to a crystal that really has none."], "caution": "Some of these results are doubtful; see the notes after them.", "values": {"has_imaginary_modes": null, "highest_frequency_cm-1": 3330, "optical_frequencies_at_gamma_cm-1": [13, 44, 76, 78, 85, 86, 93, 96, 99, 105, 113, 118, 131, 134, 134, 135, 140, 145, 150, 152, 162, 168, 168, 176, 177, 186, 187, 195, 216, 225, 229, 232, 232, 235, 249, 253, 267, 271, 272, 296, 317, 322, 337, 343, 344, 352, 361, 362, 368, 368, 383, 385, 391, 404, 406, 410, 412, 415, 433, 445, 447, 466, 471, 502, 561, 692, 714, 717, 756, 764, 812, 831, 835, 852, 854, 865, 874, 875, 888, 890, 894, 921, 928, 1034, 1048, 3296, 3301], "highest_longitudinal_frequency_at_gamma_cm-1": 3330, "frequencies_at_zone_boundary_cm-1": {"q = (0, 0, 1/2)": [-6, 41, 48, 52, 53, 59, 73, 76, 96, 102, 105, 105, 111, 112, 118, 127, 130, 132, 139, 139, 145, 160, 160, 162, 165, 173, 181, 182, 182, 183, 197, 202, 208, 230, 236, 236, 239, 247, 247, 257, 266, 286, 302, 328, 331, 342, 343, 347, 356, 360, 362, 369, 376, 377, 380, 394, 400, 404, 405, 409, 422, 436, 452, 454, 474, 482, 497, 560, 702, 718, 720, 756, 782, 818, 833, 834, 855, 864, 866, 880, 881, 886, 892, 912, 939, 941, 1034, 1048, 3298, 3302], "q = (1/2, 0, 0)": [43, 48, 54, 63, 66, 70, 82, 84, 88, 90, 96, 100, 102, 117, 118, 124, 130, 130, 138, 140, 153, 154, 156, 163, 167, 168, 179, 184, 188, 188, 198, 206, 217, 225, 228, 229, 232, 252, 260, 264, 266, 276, 305, 322, 325, 342, 344, 345, 351, 363, 368, 369, 369, 373, 387, 389, 405, 406, 408, 413, 416, 434, 445, 451, 473, 474, 502, 566, 710, 717, 739, 756, 764, 812, 831, 835, 847, 856, 870, 875, 884, 892, 895, 914, 923, 944, 1034, 1047, 3302, 3315], "q = (1/2, 0, 1/2)": [44, 46, 56, 58, 61, 65, 81, 89, 90, 90, 97, 100, 108, 112, 118, 121, 125, 126, 130, 148, 148, 148, 150, 165, 167, 171, 181, 182, 187, 191, 208, 212, 224, 225, 230, 230, 233, 246, 251, 252, 267, 288, 297, 318, 324, 338, 342, 351, 352, 364, 372, 372, 373, 378, 379, 384, 397, 402, 408, 413, 423, 437, 453, 457, 475, 493, 498, 566, 704, 713, 718, 755, 785, 814, 833, 834, 844, 857, 863, 874, 881, 889, 894, 917, 930, 954, 1034, 1047, 3302, 3318], "q = (0, 1/2, 1/2)": [45, 45, 61, 61, 78, 78, 81, 81, 89, 89, 105, 105, 109, 109, 121, 121, 129, 129, 136, 136, 162, 162, 167, 167, 175, 175, 181, 181, 184, 184, 191, 191, 214, 214, 238, 238, 251, 251, 256, 256, 278, 278, 299, 299, 334, 334, 340, 340, 356, 356, 368, 368, 381, 381, 394, 394, 406, 406, 407, 407, 413, 413, 447, 447, 501, 501, 524, 524, 698, 698, 748, 748, 794, 794, 830, 830, 862, 862, 875, 875, 886, 886, 899, 899, 925, 925, 1045, 1045, 3298, 3298], "q = (0, 1/2, 0)": [50, 50, 67, 67, 75, 75, 88, 88, 95, 95, 106, 106, 114, 114, 118, 118, 129, 129, 140, 140, 159, 159, 160, 160, 171, 171, 175, 175, 185, 185, 194, 194, 211, 211, 234, 234, 244, 244, 254, 254, 289, 289, 304, 304, 340, 340, 343, 343, 356, 356, 370, 370, 377, 377, 391, 391, 398, 398, 410, 410, 417, 417, 447, 447, 488, 488, 521, 521, 698, 698, 762, 762, 792, 792, 840, 840, 872, 872, 875, 875, 880, 880, 889, 889, 921, 921, 1045, 1045, 3298, 3298], "q = (1/2, 1/2, 1/2)": [50, 50, 66, 66, 76, 76, 88, 88, 93, 93, 105, 105, 111, 111, 127, 127, 134, 134, 145, 145, 154, 154, 160, 160, 173, 173, 179, 179, 186, 186, 192, 192, 208, 208, 232, 232, 242, 242, 258, 258, 287, 287, 301, 301, 340, 340, 347, 347, 359, 359, 365, 365, 375, 375, 390, 390, 399, 399, 404, 404, 417, 417, 448, 448, 493, 493, 518, 518, 703, 703, 751, 751, 801, 801, 831, 831, 861, 861, 876, 876, 880, 880, 907, 907, 922, 922, 1045, 1045, 3303, 3303], "q = (1/2, 1/2, 0)": [54, 54, 62, 62, 71, 71, 86, 86, 94, 94, 101, 101, 112, 112, 123, 123, 136, 136, 142, 142, 151, 151, 170, 170, 173, 173, 177, 177, 190, 190, 192, 192, 211, 211, 233, 233, 251, 251, 257, 257, 280, 280, 300, 300, 339, 339, 342, 342, 360, 360, 370, 370, 375, 375, 389, 389, 402, 402, 408, 408, 416, 416, 448, 448, 484, 484, 519, 519, 699, 699, 764, 764, 793, 793, 828, 828, 858, 858, 880, 880, 885, 885, 906, 906, 917, 917, 1044, 1044, 3303, 3303]}, "dispersion_cm-1": {"(ζ, 0, 0)": {"ζ = 0": [0, 0, 0, 13, 44, 76, 79, 85, 86, 93, 96, 99, 105, 118, 130, 131, 134, 135, 141, 145, 145, 150, 155, 162, 168, 168, 176, 177, 186, 188, 195, 216, 225, 229, 232, 235, 239, 249, 256, 267, 271, 272, 303, 317, 333, 337, 343, 347, 352, 361, 362, 368, 369, 383, 388, 391, 404, 407, 410, 412, 416, 433, 445, 447, 467, 471, 502, 564, 714, 717, 739, 756, 764, 812, 831, 835, 852, 854, 865, 874, 887, 888, 894, 921, 928, 929, 1034, 1047, 3301, 3318], "ζ = 1/4*": [28, 35, 35, 47, 53, 77, 78, 81, 88, 88, 96, 99, 110, 114, 124, 127, 131, 136, 137, 140, 152, 154, 154, 163, 168, 168, 177, 181, 188, 190, 191, 212, 219, 227, 229, 237, 237, 252, 253, 266, 270, 274, 304, 318, 329, 340, 344, 346, 352, 363, 364, 367, 371, 379, 384, 396, 401, 406, 411, 412, 415, 434, 445, 449, 470, 473, 502, 565, 712, 717, 739, 756, 764, 813, 831, 835, 849, 856, 868, 874, 884, 892, 894, 918, 923, 939, 1034, 1047, 3302, 3317], "ζ = 1/2": [43, 48, 54, 63, 66, 70, 82, 84, 88, 90, 96, 100, 102, 117, 118, 124, 130, 130, 138, 140, 153, 154, 156, 163, 167, 168, 179, 184, 188, 188, 198, 206, 217, 225, 228, 229, 232, 252, 260, 264, 266, 276, 305, 322, 325, 342, 344, 345, 351, 363, 368, 369, 369, 373, 387, 389, 405, 406, 408, 413, 416, 434, 445, 451, 473, 474, 502, 566, 710, 717, 739, 756, 764, 812, 831, 835, 847, 856, 870, 875, 884, 892, 895, 914, 923, 944, 1034, 1047, 3302, 3315]}, "(0, ζ, 0)": {"ζ = 0": [0, 0, 0, 23, 44, 76, 78, 85, 93, 96, 98, 105, 110, 113, 118, 131, 134, 134, 136, 141, 145, 150, 152, 162, 168, 168, 176, 186, 186, 187, 195, 216, 226, 232, 232, 235, 238, 253, 259, 268, 271, 272, 296, 317, 322, 337, 343, 344, 352, 361, 362, 368, 368, 383, 385, 391, 404, 409, 410, 412, 415, 441, 447, 466, 468, 471, 502, 561, 692, 714, 747, 756, 764, 812, 835, 852, 854, 865, 874, 875, 888, 890, 891, 894, 921, 928, 1034, 1051, 3296, 3301], "ζ = 1/4*": [34, 41, 47, 49, 60, 73, 84, 88, 89, 94, 103, 108, 115, 117, 120, 121, 125, 138, 140, 141, 146, 155, 158, 163, 168, 168, 170, 178, 186, 188, 192, 206, 218, 226, 231, 236, 241, 250, 256, 263, 268, 291, 303, 312, 325, 340, 343, 346, 356, 358, 365, 368, 371, 379, 386, 394, 400, 404, 411, 412, 417, 427, 444, 457, 475, 491, 499, 548, 692, 708, 753, 764, 770, 808, 834, 849, 861, 867, 875, 875, 884, 887, 891, 892, 920, 924, 1038, 1050, 3296, 3300], "ζ = 1/2": [50, 50, 67, 67, 75, 75, 88, 88, 95, 95, 106, 106, 114, 114, 118, 118, 129, 129, 140, 140, 159, 159, 160, 160, 171, 171, 175, 175, 185, 185, 194, 194, 211, 211, 234, 234, 244, 244, 254, 254, 289, 289, 304, 304, 340, 340, 343, 343, 356, 356, 370, 370, 377, 377, 391, 391, 398, 398, 410, 410, 417, 417, 447, 447, 488, 488, 521, 521, 698, 698, 762, 762, 792, 792, 840, 840, 872, 872, 875, 875, 880, 880, 889, 889, 921, 921, 1045, 1045, 3298, 3298]}, "(0, 0, ζ)": {"ζ = 0": [0, 0, 0, 13, 44, 76, 80, 85, 86, 93, 96, 99, 106, 118, 124, 131, 134, 134, 135, 141, 145, 150, 157, 168, 168, 176, 177, 182, 186, 188, 195, 219, 225, 229, 232, 232, 235, 249, 254, 267, 271, 272, 302, 317, 335, 337, 343, 345, 352, 361, 362, 368, 371, 383, 389, 391, 405, 407, 410, 412, 416, 433, 445, 447, 471, 485, 502, 561, 702, 714, 717, 756, 793, 812, 831, 835, 854, 865, 873, 874, 877, 888, 891, 921, 928, 939, 1034, 1047, 3299, 3301], "ζ = 1/4*": [8, 27, 29, 46, 57, 67, 73, 77, 86, 94, 97, 106, 107, 118, 126, 128, 129, 134, 135, 146, 151, 152, 158, 167, 167, 173, 176, 179, 186, 189, 194, 211, 216, 229, 233, 235, 239, 249, 251, 259, 269, 281, 302, 322, 333, 339, 344, 346, 354, 361, 362, 369, 372, 382, 385, 393, 400, 404, 408, 412, 419, 435, 449, 450, 472, 484, 500, 561, 702, 717, 718, 756, 787, 815, 832, 834, 855, 864, 868, 878, 880, 887, 891, 915, 935, 940, 1034, 1048, 3298, 3302], "ζ = 1/2": [-6, 41, 48, 52, 53, 59, 73, 76, 96, 102, 105, 105, 111, 112, 118, 127, 130, 132, 139, 139, 145, 160, 160, 162, 165, 173, 181, 182, 182, 183, 197, 202, 208, 230, 236, 236, 239, 247, 247, 257, 266, 286, 302, 328, 331, 342, 343, 347, 356, 360, 362, 369, 376, 377, 380, 394, 400, 404, 405, 409, 422, 436, 452, 454, 474, 482, 497, 560, 702, 718, 720, 756, 782, 818, 833, 834, 855, 864, 866, 880, 881, 886, 892, 912, 939, 941, 1034, 1048, 3298, 3302]}}, "density_of_states": {"bin_width_cm-1": 200, "percent_of_modes": [35, 28, 13, 6, 14, 2, 0, 0, 0, 0, 0, 0, 0, 0, 0, 0, 2], "percent_imaginary": "<0.1"}, "mean_frequency_cm-1": null, "zero_point_energy_meV_per_atom": null, "vibrational_entropy_J_per_K_mol_atoms": null, "isochoric_heat_capacity_J_per_K_mol_atoms": null}, "structure": {"cell": {"a": 7.887, "b": 6.154, "c": 9.18, "beta": 112.9}, "sites": [["Ba", "2e", 0.2624, 0.25, 0.7546], ["Ba", "2e", 0.6778, 0.25, 0.5878], ["V", "2a", 0, 0, 0], ["V", "2e", 0.0484, 0.25, 0.3339], ["V", "2e", 0.4361, 0.25, 0.1711], ["O", "2e", 0.1934, 0.25, 0.0483], ["O", "2e", 0.2699, 0.25, 0.4577], ["O", "2e", 0.5516, 0.25, 0.0507], ["O", "2e", 0.8243, 0.25, 0.9357], ["O", "2e", 0.9228, 0.25, 0.4447], ["O", "4f", 0.0071, 0.0125, 0.2189], ["O", "4f", 0.498, 0.03, 0.2909], ["H", "2e", 0.7229, 0.25, 0.9731]], "relaxed_in": "r²SCAN+U (U = 1 eV on V)", "starting_structure": "a measured one from the Crystallography Open Database"}, "ground_state": {"method": "r²SCAN+U", "program": "our DFT code", "energy_above_hull_meV_per_atom": 0, "magnetic_order": "antiferromagnetic"}, "notes_on_the_results": {"notes": ["The force constants are from frozen waves at 8 distinct wavevectors, on a superlattice that is at least 12 Å across. One more wave was calculated, where the interpolation was imaginary.", "It isn't settled whether any mode is imaginary. The lowest calculated mode is 6i cm⁻¹ at q = (0, 0, 1/2). That mode's stiffness is within the calculation's noise of zero. It has 59% of its kinetic energy on Ba and 38% on O, and moves the atoms mostly along b. O moves furthest.", "The sums over the modes don't count as values, since they need every mode to be real, which is in doubt. With every imaginary mode taken as a real one of the same size, the sums over the zone give a mean frequency of 451 cm⁻¹, a zero-point energy of 83.8 meV per atom, and at 298 K an entropy of 20.9 and a heat capacity of 18.0 J/(K·mol of atoms). The lowest gap in the spectrum runs from 566 to 692 cm⁻¹.", "The forces are those of its calculated antiferromagnetic order at 0 K.", "The dispersion's lines are in the reciprocal axes of the conventional cell, and run from Γ up to the wave that doubles the primitive cell. A point with * is interpolated, which is least sure for the lowest branches, and can make a real mode imaginary. At ζ = 0 the longitudinal modes have their shift for that direction. Here the interpolation may well make the lowest modes too soft."]}, "run_times": {"this_property": ["Our DFT code, r²SCAN+U single point, 267 runs (spin-polarised): from 41 s (30 atoms, 64 k-points) to 14 min (150 atoms, 18 k-points) on 16 vCPUs, summing to 13 h.", "Our DFT code, PBEsol+U single point, 3 runs (30 atoms, spin-polarised): from 12 s (24 k-points) to 24 s (100 k-points) on 16 vCPUs (AMD EPYC), summing to 53 s.", "Our DFT code, PBEsol+U search for the lowest filling of the orbitals (30 atoms, 9 k-points, spin-polarised, light settings): 1.9 min on 4 vCPUs (AMD EPYC).", "Our DFT code, PBEsol+U relaxation (30 atoms, 24 k-points, spin-polarised, 7 steps): 28 s on 16 vCPUs (AMD EPYC).", "Our DFT code, PBEsol+U single point with band energies, 2 runs (30 atoms, 100 k-points, spin-polarised): 37 s (bands at 43 k-points) and 61 s (bands at 111 k-points) on 16 vCPUs (AMD EPYC).", "Our DFT code, PBEsol+U DFPT permittivity and Born charges with their ground state (30 atoms, 36 k-points, further k-points of its own for the field's response, spin-polarised): 3.0 min on 16 vCPUs (AMD EPYC).", "phonopy, phonon spectrum and thermal properties from given force constants (30 atoms): 11 s on 4 vCPUs (AMD EPYC).", "phonopy, phonon density of states from given force constants (30 atoms): 8 s on 4 vCPUs (Intel Xeon).", "phonopy, phonon dispersion from given force constants (30 atoms): 2 s on 4 vCPUs (Intel Xeon).", "Together these used 209 vCPU-hours."]}}